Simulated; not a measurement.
{"formula": "CdO", "space_group": "Fm-3m", "property": "barrier to an ion's migration", "of": {"ion": "O", "charge": -2, "mechanism": "vacancy", "path": "the easiest"}, "method": {"name": "HSE06 in a supercell, on paths from nudged elastic bands in the learned potential PET-MAD", "program": "The DFT code, with UPET 0.3.1 and ASE 3.30 for the paths", "known_error": "In our tests on 21 barriers of charged defects in insulators, nearly all of them vacancies, HSE06 missed the measured one by 0.16 eV on average and was too low in 17, where r²SCAN missed by 0.13 eV."}, "notes": ["Those differ slightly, which adds to the error of any difference between the runs, and can by itself fail a check.", "The barrier is the least energy, above the lowest form of one isolated vacancy, at which the hops that were found join into an endless path. The energy to make the vacancy, its binding to other defects, and zero-point motion are left out.", "The supercell has 54 atoms and repeats every 10.0 Å, with the crystal's lattice held. The vacancy is made by removing O²⁻, against a uniform background charge, so no polaron goes with it. The lattice is r²SCAN's, and HSE06's own could give another barrier. The potential has no notion of charge, so its own energies may be those of another charge.", "The potential's own values and the size corrections come from structures that the learned potential PET-MAD relaxed and DFT didn't. The potential was trained on r²SCAN, and has no notion of charge.", "Each energy has its own size correction, for the strain between the defect and its periodic copies, which the potential finds in a cell of 324 atoms. By a sum over point charges, the charge's interaction with its copies makes the barrier too high by about 0.9 eV divided by the static permittivity, which wasn't calculated.", "HSE06 samples the supercell's whole zone with a mesh of 8 k-points.", "Fixed settings of the search for hops, unless a run says otherwise: BFGS relaxes the defect's forms to 0.015 eV/Å or for 150 steps, whichever comes first. A band starts with 5 to 9 images between its ends, and has springs of 1 eV/Å² and the improved tangent. FIRE moves it to 0.3 eV/Å or for 25 steps, and then, with its top image climbing and looser limits for the others, to 0.04 eV/Å or for 80 steps. A band that passes a resting place is split there. A top image that hasn't settled is then moved on its own, by BFGS. A hop is given up if its ends relax to other places, if over 0.12 eV/Å is left on its top image, or if an atom jumps over 2.2 Å between images. In a larger cell BFGS relaxes each form and saddle to 0.01 eV/Å or for 110 steps, with a saddle kept from moving along its band. Any band still running 120 minutes into the search is stopped, and so is any relaxation at 180 minutes.", "Fixed settings of DFT's correction of a hop: it takes up to 10 quasi-Newton steps, which start from the potential's force constants and move no atom over 0.2 Å. They end once the next is predicted to change the energy by under 0.02 eV, or 0.06 after the last that is allowed, and that change is added. A saddle whose first forces reach 0.15 eV/Å (rms) is also tested by a step off it, if any step is left. HSE06 takes its own such steps after the semilocal functional's, from that one's geometry and force constants wherever it has settled the cell.", "The remaining notes are on the crystal's structure and ground state.", "The gap of an oxide of Zn, Cd, In or tetravalent Sn in r²SCAN is often half the real one."], "caution": "Some of these results are doubtful; see the notes after them.", "structure": {"cell": {"a": 4.706}, "sites": [["Cd", "4a", 0, 0, 0], ["O", "4b", 0.5, 0.5, 0.5]], "relaxed_in": "r²SCAN", "starting_structure": "a measured one from the Crystallography Open Database"}, "values": {"barrier_eV": 1.2, "path_crosses_the_crystal": "in all three directions", "hops_calculated_in_DFT": [{"between": "two O sites", "length_Å": 3.33, "direction": "along ⟨110⟩", "saddle_above_the_lowest_form_eV": 1.2}], "neighbours_of_the_moving_ion": {"at_the_limiting_saddle": "4 Cd at 2.05 to 2.33 Å and 2 O at 2.73 Å", "nearest_other_atom_there": "Cd at 3.43 Å", "nearest_Cd_there_had_they_not_moved": "1.76 to 2.44 Å", "nearest_Cd_when_it_is_on_its_lattice_site": "6 at 2.35 Å"}, "size_correction_in_the_barrier_eV": -0.04, "by_the_learned_potential_alone": {"barrier_eV": 1.49, "energies_along_the_limiting_hop_without_size_correction_eV": [0.0, 0.37, 1.2, 1.53, 1.21, 0.38, 0.0], "limiting_hop_bows_by_Å": 0.5}}, "ground_state": {"method": "r²SCAN", "program": "dft", "energy_above_hull_meV_per_atom": 0, "magnetic_order": "none"}, "notes_on_the_results": {"notes": ["For comparison, r²SCAN by the DFT code puts the limiting saddle 1.30 eV above the same form of the vacancy, with the same correction for the cell's size, where HSE06 has 1.20. The semilocal functional's forces were already small for the saddle, which it left as the potential had relaxed it.", "On the vacancy as r²SCAN had relaxed it, HSE06 found forces of 0.03 eV/Å (rms), so small that the gain from relaxing was only estimated. On the saddle as the potential had relaxed it, HSE06 found forces of 0.12 eV/Å (rms), and took 1 step, which moved atoms by up to 0.07 Å.", "In the supercell the potential has 1.53 eV for the saddle that limits its own easiest path, and on the same structures, with no atom moved, a second potential, PET-OMat, has 1.59 eV.", "The search follows a limited number of forms and hops, and can miss a lower path. Of 2 candidate hops, 1 was followed to a saddle.", "The remaining notes are on the crystal's structure and ground state.", "Learned potentials relaxed some other structures of this formula and put them higher, and DFT didn't calculate them, so one may still be lower."]}, "run_times": {"this_property": ["HSE06 single point, 4 runs: from 7 s (2 atoms, 12×12×12 k-mesh) to 61 s (53 atoms, 2×2×2 k-mesh, charged cell) on 16 vCPUs (AMD EPYC), summing to 2.6 min.", "r²SCAN single point (2 atoms, 12×12×12 k-mesh): 5 s on 4 vCPUs (AMD EPYC).", "r²SCAN single point, 3 runs (53 atoms, 5×5×5 k-mesh, charged cell): 19 to 58 s each on 16 vCPUs (AMD EPYC), summing to 96 s.", "The learned potential PET-MAD, relaxations and nudged elastic bands for a vacancy's hops (53 atoms, at least 1 path, minima and saddles relaxed again with 323 atoms): 67 s on 16 vCPUs (AMD EPYC).", "The learned potential PET-MAD, finite-difference Hessian to precondition DFT's steps, 2 runs (53 atoms): 35 to 38 s each on 4 vCPUs (AMD EPYC).", "HSE06 single point, 2 runs (53 atoms, 2×2×2 k-mesh, spin-polarised, charged cell): 5.7 to 14 min each on 32 vCPUs.", "Together these used 12 vCPU-hours."]}}